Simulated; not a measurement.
{"formula": "MnPSe3", "space_group": "C2/m", "property": "magnetic ground state among collinear orders", "method": {"name": "r²SCAN+rVV10", "program": "dft", "known_error": "On insulators without a U in our tests, it told rightly whether a magnet has a net moment or is an antiferromagnet in 124 of 135, missed measured ordered moments by 0.4 μB on average, and gave an order to 9 of 22 that really have none. Its competing phases and elements may have used any of our builds. Put on one zero, their energies agreed within 0.13 meV per atom in nine of ten, but about one magnetic run in fifty ended in another state."}, "notes": ["The moments are spins alone, and a site's is that within a sphere whose radius is about 0.4 of its atom's shortest bond.", "Without a U, the gap in r²SCAN+rVV10 of a compound with moments on an open d shell can be several times too narrow."], "caution": "Some of these results are doubtful; see the notes after them.", "values": {"magnetic_order": "antiferromagnetic", "kind_of_order_is_decided_in_this_method": true, "net_moment_μB_per_formula_unit": 0.0, "site_moments_μB": {"Mn": [4.38, -4.38]}, "list_of_orders": [{"order": "the ground state's order (spins opposed in all of the Mn–Mn pairs at 3.67 Å, all at 3.68 Å, none at 7.08 Å and all at 7.10 Å)", "energy_meV_per_magnetic_atom": -46}, {"order": "spins opposed in all of the Mn–Mn pairs at 3.67 Å, all at 3.68 Å, all at 7.08 Å and none at 7.10 Å", "energy_meV_per_magnetic_atom": -46}, {"order": "spins opposed in half of the Mn–Mn pairs at 3.67 Å, none at 3.68 Å, none at 7.08 Å and half at 7.10 Å", "energy_meV_per_magnetic_atom": -31}, {"order": "spins opposed in half of the Mn–Mn pairs at 3.67 Å, none at 3.68 Å, all at 7.08 Å and half at 7.10 Å", "energy_meV_per_magnetic_atom": -31}, {"order": "parallel spins", "energy_meV_per_magnetic_atom": 0}]}, "structure": {"cell": {"a": 6.347, "b": 11.002, "c": 7.074, "beta": 107.01}, "sites": [["Mn", "4g", 0, 0.1673, 0], ["P", "4i", 0.4463, 0, 0.8356], ["Se", "4i", 0.2483, 0, 0.2501], ["Se", "8j", 0.2483, 0.3336, 0.2515]], "relaxed_in": "r²SCAN+rVV10", "starting_structure": "a calculated one from the Open Quantum Materials Database"}, "ground_state": {"method": "r²SCAN+rVV10", "program": "dft", "energy_above_hull_meV_per_atom": 0}, "notes_on_the_results": {"notes": ["By their coarse meshes of k-points, the list's energies can be several meV off.", "Spins are opposed in all of the Mn–Mn pairs at 3.66 Å and in all at 3.68 Å. The spins form alternating (010) layers, 1.8 to 3.7 Å apart.", "This is the lowest state found from 12 collinear starts. The list's distances and energies, per Mn, are from rougher runs with fewer k-points, on the structure relaxed from parallel spins. With the two compared states relaxed and with the full k-points, this state lies 47 meV per Mn below parallel spins. The list leaves out further states, from −30 up."]}}